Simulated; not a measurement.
{"formula": "NpTa4O12", "space_group": "I4/mmm", "property": "refractive index and optical absorption", "method": {"name": "r²SCAN by independent particles, moved to HSE06's gap, without excitons, local fields, phonons or spin–orbit coupling", "program": "dft", "known_error": "We have no test on magnets, and in our tests on 54 other crystals with direct gaps over 1.2 eV, it missed the refractive index measured below the gap by 3% on average."}, "notes": ["Spin–orbit coupling, which is left out, splits a partly filled f shell, and may change the gap and this spectrum markedly.", "The onsets share the error of HSE06's gap. We have no test on such magnets, and in our tests on four magnetic dioxides of actinides HSE06 missed the measured gap by 0.3 eV on average.", "Coordinates of k are in the reciprocal axes of the conventional cell.", "The remaining notes are on the crystal's structure and ground state.", "A partly filled 5f shell has several states in r²SCAN, and a calculation can end in one that is up to 0.1 eV per atom above the lowest, with another gap and another ranking of the magnetic orders.", "The ground state's moments on neptunium are the spins alone, without the orbital moments that spin–orbit coupling brings. The real moments on neptunium, and their order, may be quite different, or they may vanish.", "r²SCAN puts the filled 5f levels of neptunium too high and the empty ones too low, so the real gap may be much wider than r²SCAN's, as it was by 1.5 to 2 eV in our tests of three dioxides.", "With spin–orbit coupling a gap in r²SCAN is usually too narrow, so it needn't be nearer the real one than the gap without.", "r²SCAN can choose the wrong magnetic order, or give one to a crystal that really has none."], "caution": "Some of these results are doubtful; see the notes after them.", "structure": {"cell": {"a": 7.809, "c": 7.624}, "sites": [["Np", "2a", 0, 0, 0], ["Ta", "8f", 0.25, 0.25, 0.25], ["O", "8h", 0.2837, 0.2837, 0], ["O", "16n", 0, 0.239, 0.1967]], "relaxed_in": "r²SCAN", "starting_structure": "a calculated one from the Alexandria database"}, "values": {"refractive_index_at_long_wavelengths": 2.08, "electronic_permittivity": 4.32, "refractive_index_at_589_nm": 2.13, "refractive_index_at_589_nm_by_polarisation": {"across c": 2.07, "along c": 2.24}, "birefringence_at_long_wavelengths": 0.152, "birefringence_at_589_nm": 0.165, "abbe_number": 30, "onset_of_direct_absorption_at_1_per_μm_eV": 3.6, "onset_above_band_gap_eV": 0.04, "onset_of_direct_absorption_at_10_per_μm_eV": 4.76, "direct_absorption_at_589_nm_per_μm": 0, "efficiency_of_an_ideal_solar_cell_0.5_μm_thick_by_direct_absorption_percent": 0.8}, "ground_state": {"method": "r²SCAN", "program": "dft", "energy_above_hull_meV_per_atom": 52, "magnetic_order": "ferromagnetic", "kind_of_order_is_decided_in_this_method": false}, "notes_on_the_results": {"notes": ["Every transition is moved up by 1.99 eV, which makes the least direct gap 3.58 eV, as in HSE06. That is also its band gap, to within 0.02 eV.", "The transition across r²SCAN's least direct gap, at a point near k = (0.78, 0.22, 0), is forbidden or nearly so: its Kane energy 2|p|²/m is under 0.01 eV. The first transition at that point whose mean Kane energy is 1 eV or more lies 2.20 eV higher.", "The polarisations' onsets lie close together: their spread, from where one reaches 1 per μm to where all do, is 0.05 eV.", "Up to 11 eV, the mean ε₂, smoothed by 0.1 eV, has peaks of 0.26 at 3.7 eV, 0.90 at 4.8 eV, 6.2 at 7.7 eV and 5.9 at 8.4 eV.", "The shift exceeds the gap that it corrects, so the strength of the absorption near the edge is uncertain. Where that absorption is strong, the index is uncertain too, even at long wavelengths. In a magnet one shift for all transitions is crude, and those within an ion's own shell, which colour many such crystals, are missing. With Np, spin–orbit coupling could lower the edge by anything from almost nothing to about 1.2 eV, and no value from this spectrum is corrected for that. If p, d or f levels of Np form a band edge, spin–orbit coupling mixes them, which can brighten a weak or forbidden transition, though not one that parity forbids. r²SCAN misplaces the f levels of Np, so the transitions from or to them are unreliable.", "The remaining notes are on the crystal's structure and ground state.", "The magnetic order is undecided, since the lowest states are too close to rank with confidence."]}, "run_times": {"this_property": ["HSE06 single point with band energies, 2 runs (17 atoms, 3×3×3 k-mesh, bands at 6 k-points, spin-polarised): 1.7 to 1.9 min each on 16 vCPUs (Intel Xeon).", "PBEsol+U single point, 2 runs (17 atoms, 16 k-points, spin-polarised): 12 to 20 s each on 4 vCPUs (Intel Xeon).", "PBEsol+U search for the lowest filling of the orbitals (17 atoms, 16 k-points, spin-polarised, light settings): 54 s on 4 vCPUs (Intel Xeon).", "r²SCAN single point with independent-particle optics, 2 runs (17 atoms, 6×6×6 k-mesh, spin-polarised): 78 s (1 k-point for the optics, 57 empty bands) and 3.6 min (83 empty bands, k·p interpolation between the k-points) on 16 vCPUs (Intel Xeon).", "Together these used 2.4 vCPU-hours."]}}